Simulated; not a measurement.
{"formula": "LiPaMoO4", "space_group": "C2/m", "property": "relaxed structure and formation energy", "method": {"name": "r²SCAN+U (U = 2.7 eV on Mo)", "program": "our DFT code", "known_error": "On oxides and halides with a U in our tests, it missed measured formation enthalpies by 0.03 eV per atom and volumes by 1% on average."}, "notes": ["DFT took every step of the relaxation. No distortion of lower symmetry was looked for, except any that an order of spins or orbitals brings, so the crystal may be unstable against one.", "The values with spin–orbit coupling rest on a further run, with no atom moved and the spins started along c. All the others leave it out. With Pa to Cm we haven't tested the coupling's effect on the formation energy against measurement, and it can differ much between functionals and between programs.", "The hull is built from a list of measured and predicted phases of these elements, in the same method. Most of those were relaxed by a learned potential and then loosely by DFT, which in a few left the potential's cell as it was.", "The energies of the metals with a U, and of O₂, F₂ and Cl₂, each have a shift that is fitted to measured formation enthalpies.", "A label such as Mo1 counts that element's sites, in the structure's order.", "The formation energy is relative to bcc Li, tetragonal Pa, Mo's fitted energy and O₂'s fitted energy.", "Our list of phases has no other structure of this formula, so none was compared.", "Few compounds of Pa have been made, so a missing competing phase is likelier than usual.", "In r²SCAN+U, our DFT code puts Mo₂O₃, of which our lists have no measured sample, 0.2 eV per Mo below a mixture of Mo and MoO₂, with the metal at its fitted energy. VASP, whose U acts on other orbitals, puts it 0.1 eV above. So the energy of a reaction in which trivalent Mo changes its valence is unsure by a few tenths of an eV per Mo, which can bear on the energy above the hull.", "Protactinium has no stable isotope, so this crystal is radioactive.", "Its gap is called direct or indirect in the zone of the magnetic cell, which is twice as large as the crystal's primitive cell and folds its bands.", "The gap in r²SCAN+U may be too narrow, but a U on Mo or W can also open a gap in a crystal that is really a metal.", "r²SCAN+U can choose the wrong magnetic order, or give one to a crystal that really has none.", "With a U, an order of the d orbitals can distort a crystal far more than it really does."], "caution": "Some of these results are doubtful; see the notes after them.", "structure": {"cell": {"a": 9.68, "b": 7.077, "c": 5.962, "beta": 118.56}, "sites": [["Li", "4i", 0.3845, 0, 0.608], ["Pa", "4e", 0.25, 0.25, 0], ["Mo", "2a", 0, 0, 0], ["Mo", "2c", 0, 0, 0.5], ["O", "4i", 0.2488, 0, 0.7625], ["O", "4i", 0.2653, 0, 0.2391], ["O", "8j", 0.0036, 0.2259, 0.2574]], "relaxed_in": "r²SCAN+U (U = 2.7 eV on Mo)", "before_relaxation": {"source": "a calculated one from the Alexandria database", "space_group": "Imma", "cell": {"a": 6.403, "b": 7.107, "c": 8.754}, "sites": [["Li", "4e", 0, 0.25, 0.6171], ["Pa", "4a", 0, 0, 0], ["Mo", "4c", 0.25, 0.25, 0.25], ["O", "8h", 0, 0.0367, 0.2516], ["O", "8i", 0.2212, 0.25, 0.9965]]}}, "values": {"formation_energy_eV_per_atom": -2.724, "energy_above_hull_meV_per_atom": 236, "band_gap_eV": 1.25, "gap_is_direct": false, "least_direct_gap_eV": 1.28, "density_g_per_cm3": 7.37, "volume_Å3_per_atom": 12.81, "magnetic_order": "antiferromagnetic", "kind_of_order_is_decided_in_this_method": false, "net_moment_μB_per_formula_unit": 0.0, "formation_energy_with_spin_orbit_eV_per_atom": -2.734, "band_gap_with_spin_orbit_eV": 1.16, "dimensions_of_bonding": 3, "is_polar": false, "nearest_neighbours_Å": {"Li–O": 1.93, "Mo–O": 2.16, "Pa–O": 2.19}, "neighbours": {"Li": "4 O (2 at 1.93 and 2 at 2.18 Å, the nearest two 112° apart) [LiO₄, with angles of 99, 110, 112 and 126°]", "Pa": "6 O (2 at 2.19, 2 at 2.23 and 2 at 2.26 Å) [PaO₆ octahedron, angles 76 to 104°]", "Mo1": "6 O (4 at 2.20 and 2 at 2.26 Å) [MoO₆ octahedron, angles 86 to 94°]", "Mo2": "6 O (2 at 2.16 and 4 at 2.17 Å) [MoO₆ octahedron, angles 83 to 97°]", "O1 and O2": "1 Li at 1.93 Å, 1 Mo at 2.16 to 2.26 Å and 2 Pa at 2.23 to 2.26 Å", "O3": "2 Mo at 2.17 and 2.20 Å, 1 Li at 2.18 Å and 1 Pa at 2.19 Å"}, "shortest_distances_of_other_pairs_Å": {"Mo–Mo": 2.98, "Pa–Mo": 3.0, "Li–Li": 3.07, "Li–Mo": 3.46, "Pa–Pa": 3.54, "Li–Pa": 3.63}, "lowest_mixture_of_other_formulas": [{"formula": "LiPaO3", "space_group": "Cmcm", "share_of_atoms": 0.714, "formation_energy_eV_per_atom": -3.503, "structure_is_from": "our own calculations"}, {"formula": "Mo2O3", "space_group": "R-3c", "share_of_atoms": 0.238, "formation_energy_eV_per_atom": -1.926, "structure_is_by_analogy": true}, {"formula": "Mo", "share_of_atoms": 0.048}], "energy_above_that_mixture_meV_per_atom": 236}, "notes_on_the_results": {"notes": ["The crystal's relaxation began in space group Imma with 14 atoms in the primitive cell, and didn't keep that symmetry.", "Through its 4 O, Li shares corners with 6 Pa and 6 Mo. Through its 6 O, Pa shares edges with 2 Pa and 4 Mo, and corners with 6 Li. Through its 6 O, each Mo shares edges with 4 Pa and 2 Mo, and corners with 6 Li.", "The lowest calculated mixture of competing phases rests on the fitted energy of Mo, with which that metal's compounds are usually off by 0.1 eV for each of its atoms, and seldom by over 0.3. Alloys and other metal-rich compounds of Mo are left out in r²SCAN+U, and one of them might lower the mixture.", "The magnetic order is undecided, since the lowest states are too close to rank with confidence.", "Occupations of the d shells' natural orbitals, out of 1 for each spin, with U = 2.7 eV on Mo: Mo2, majority 0.98, 0.95, 0.94, 0.30 × 2 and minority 0.26, 0.25, 0.17, 0.11 × 2; Mo1, majority 0.88, 0.78 × 2, 0.24, 0.21 and minority 0.75, 0.74, 0.23, 0.19, 0.13.", "The electrons with a U may settle in several states, and this is the lowest that a search found in this cell. The orbitals with a U have less symmetry than the starting structure, and the atoms were free to follow.", "A U works against bonds between atoms of Mo or W, and favours moments in their place. In our tests the U stretched the Mo–Mo pairs of four halides 0.6 to 0.7 Å beyond their measured lengths, which r²SCAN alone missed by 0.2 to 0.3. It stretched two other crystals' by 0.2, and left several as they were. In this crystal, atoms of Mo or W have moments, and their polyhedra share edges or faces. Not all such neighbours really bond. But if these do, their moments, their couplings and the gap may be false, and a form with shorter bonds may be more stable. An oxide may also seem much more stable than it is: of 36 with such moments, the U lowered the energy above the hull in 28, and by over 100 meV per atom in 11."]}, "run_times": {"relaxation_and_ground_state": ["The learned potential PET-MAD, first guess at the structure, which DFT may not use (14 atoms): 10 s on 4 vCPUs (Intel Xeon).", "Our DFT code, r²SCAN+U single point, 20 runs: from 19 s (14 atoms, 48 k-points, light settings) to 86 s (28 atoms, 24 k-points, spin-polarised, light settings) on 4 vCPUs (Intel Xeon), summing to 20 min.", "Our DFT code, r²SCAN+U single point, 67 runs: from 8 s (28 atoms, 18 k-points, spin-polarised, light settings) to 7.8 min (28 atoms, 128 k-points, spin-polarised) on 16 vCPUs, summing to 1.9 h.", "Our DFT code, r²SCAN+U single point, 4 runs (56 atoms, spin-polarised): from 11 min (48 k-points, light settings) to 15 min (128 k-points) on 32 vCPUs (Intel Xeon), summing to 53 min.", "Our DFT code, r²SCAN+U search for the lowest filling of the orbitals, 6 runs (spin-polarised, light settings): from 18 s (14 atoms, 16 k-points) to 3.2 min (14 atoms, 12 k-points) on 4 vCPUs (Intel Xeon), summing to 8.3 min.", "Our DFT code, r²SCAN+U relaxation, 24 runs (spin-polarised): from 13 s (14 atoms, 48 k-points, 2 steps) to 2.1 h (56 atoms, 60 k-points, 21 steps) on 16 vCPUs, summing to 5.7 h.", "Our DFT code, r²SCAN+U single point with band energies, 3 runs (28 atoms, spin-polarised): from 48 s (24 k-points, bands at 11 k-points) to 79 s (112 k-points, bands at 105 k-points) on 16 vCPUs, summing to 3.2 min.", "Our DFT code, r²SCAN+U+SOC single point with band energies (28 atoms, 24 k-points, bands at 11 k-points): 9.0 min on 16 vCPUs (Intel Xeon).", "Together these used 154 vCPU-hours."]}}